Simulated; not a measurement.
{"formula": "Sr3Nb2O7", "space_group": "I4/mmm", "property": "Raman spectrum", "method": {"name": "harmonic modes at Γ, from force constants by perturbation theory in r²SCAN", "program": "The DFT code, with our own scripts for the modes and their symmetries", "known_error": "In our tests on 8 metals, half of 23 measured Raman lines were met within 2.1%, but three were 13 to 15% off."}, "notes": ["Only a few kinds of bond are examined in naming a mode's motion, so it may also stretch others.", "The lines' areas aren't calculated.", "The k-points can move a metal's low modes far: in our tests a denser mesh raised one by half in one metal, and made a large imaginary one real in another.", "Wavevectors q are in the reciprocal axes of the conventional cell."], "caution": "Some of these results are doubtful; see the notes after them.", "values": {"lines_allowed_by_symmetry": 10, "strongest_line_cm-1": null, "strongest_line_percent_of_area": null, "strongest_line_efficiency_1e-9_per_cm_per_sr": null, "total_efficiency_1e-9_per_cm_per_sr": null, "lines": [{"frequency_cm-1": 77, "symmetry": "Eg", "kinetic_energy_and_motion": "Sr 73%, Nb 19%"}, {"frequency_cm-1": 119, "symmetry": "Eg", "kinetic_energy_and_motion": "Nb 43%, O 37%, Sr 19%"}, {"frequency_cm-1": 184, "symmetry": "A1g", "kinetic_energy_and_motion": "Sr 95%"}, {"frequency_cm-1": 200, "symmetry": "A1g", "kinetic_energy_and_motion": "Nb 68%, O 27%"}, {"frequency_cm-1": 225, "symmetry": "Eg", "kinetic_energy_and_motion": "O 83%"}, {"frequency_cm-1": 335, "symmetry": "B1g", "kinetic_energy_and_motion": "O 100%"}, {"frequency_cm-1": 358, "symmetry": "Eg", "kinetic_energy_and_motion": "O 79%, Nb 21%"}, {"frequency_cm-1": 471, "symmetry": "A1g", "kinetic_energy_and_motion": "O 80%, Nb 20%"}, {"frequency_cm-1": 592, "symmetry": "A1g", "kinetic_energy_and_motion": "O 89%; stretches Nb–O"}, {"frequency_cm-1": 610, "symmetry": "Eg", "kinetic_energy_and_motion": "O 93%; stretches Nb–O"}], "optical_modes_by_where_symmetry_allows_them": {"Raman": "4A1g + B1g + 5Eg", "infrared": "5A2u + 6Eu", "neither Raman nor infrared": "B2u"}}, "structure": {"cell": {"a": 4.022, "c": 20.754}, "sites": [["Sr", "2a", 0, 0, 0], ["Sr", "4e", 0, 0, 0.1862], ["Nb", "4e", 0, 0, 0.4024], ["O", "2b", 0, 0, 0.5], ["O", "4e", 0, 0, 0.3027], ["O", "8g", 0, 0.5, 0.0969]], "relaxed_in": "r²SCAN", "starting_structure": "a calculated one, made by putting other elements into a structure from the Materials Project or the Crystallography Open Database and relaxing it with the learned potential PET-OMat"}, "ground_state": {"method": "r²SCAN", "program": "dft", "energy_above_hull_meV_per_atom": 12, "magnetic_order": "none"}, "notes_on_the_results": {"notes": ["In r²SCAN the crystal has no gap, so any laser would be in resonance.", "Its harmonic spectrum, by frozen waves, has a mode of 58i cm⁻¹ at q = (1/2, 1/2, 0), so the crystal may distort at 0 K, and all of this is for the undistorted structure."]}, "run_times": {"this_property": ["r²SCAN DFPT Γ-point phonons with their ground state (12 atoms, 576 k-points): 26 min on 16 vCPUs (Intel Xeon)."]}}